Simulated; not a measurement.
{"film": "amorphous In–Ga oxide (In:Ga = 1:1)", "defect": "one H in an oxygen vacancy", "method": "Plane-wave PAW DFT in VASP 6.6.1, with the potentials In_d, Ga_d_GW, Zn, O and H, at 450 eV, in a periodic amorphous cell of about 72 metal atoms, made self-consistent at the one k-point (¼, ¼, ¼). Each run begins with a rough one in PBEsol, which in a charged cell gives a BRMIX warning, as it starts from neutral atoms. Every run is a single point at a structure that r²SCAN relaxed in our DFT code, in a cell that a learned potential had quenched. A defect's structure is a minimum from a search about one site. It needn't be the lowest there, nor its charge the stable one. The cell has one defect for about 100 O, and a uniform background cancels any charge. Its O are matched to the perfect film's by the least movement, which also names any vacant site, and a distance from the defect is from the nearest of that site and its H. r²SCAN and LAK are meta-GGAs, and HSE06 is a screened hybrid. A hyperfine coupling, as ESR or ENDOR sees it, is between the cell's one unpaired electron and a nucleus, with the atoms at rest, scalar relativity and no spin–orbit coupling. It has an isotropic (Fermi contact) part and a dipolar one, and its principal values include both. The core's polarisation is included for O, and left out for the metals. The nuclear g-factors are 5.586 for ¹H, −0.758 for ¹⁷O, 1.231 for ¹¹⁵In, 1.344 for ⁶⁹Ga and 0.350 for ⁶⁷Zn, from PySCF's table. An atom's spin is that within its own sphere, so the atoms' spins add up to less than one, and H's small sphere holds only about 37% of a neutral H atom's. The spread is the share of the atoms over which the spin lies, by the participation ratio of their spins' sizes. The pattern's standard deviation is that in field of all the ESR lines together, resolved splittings included, from the couplings of all the cell's In, Ga and H, taken as those isotopes, over all directions, at a g of 2 and in a much greater field. It isn't one line's width, and where one nucleus gives most of it, ESR may see separate lines. In, Ga and Zn count as bonded to O within 2.65, 2.35 and 2.5 Å, and to H within 2.45, 2.2 and 2.25, and H to O within 1.3.", "film's_making": "The film is modelled by 8 cubic, periodic and stoichiometric cells of 180 atoms, with no surface and no hydrogen of their own. A learned potential cooled each from a melt, at 10 K/ps from 1,900 to 700 K, at no pressure. r²SCAN relaxed the cells to zero pressure, though a cube keeps a shear stress of about 1 GPa, and aged them: it put a vacancy (neutral, and +2) or a proton at each O, or a hydride beside each metal atom, relaxed, undid that and relaxed again, and kept any form that was over 0.04 eV lower with no O–O or metal–metal bond. A wider search can still find lower ones. A sputtered or ALD film isn't made so, and its structure may differ.", "known_errors": "Such a form is almost never the stable one, and many sites have none. Of about 2,100, 99% lay over the mean of the two neighbouring charges in HSE06, and a neutral H atom by 1.7 to 3.2 eV. In eight small radicals in r²SCAN, each element's largest principal values were on average within 3% of those of PySCF with all electrons. In another, whose spin lies in a p orbital of O, r²SCAN's isotropic part there was 50% too large, and HSE06's 4%. At a Zn with spin in its d shell, the core's term that is left out can exceed the isotropic coupling. In six defects' cells in r²SCAN, four k-points moved the largest isotropic coupling by at most 3%, though in three the gap closed, so a larger cell, which wasn't tried, might not hold the electron so. LAK's and HSE06's values are at r²SCAN's structure, and would differ at their own. No second code has repeated a film.", "lab_check": "Against the largest principal values at ten nuclei, of interstitial Zn in ZnSe, H in CaF₂, muonium in MgO and the radicals ZnH, GaO and InO, HSE06's median miss was 5%, with eight within 30%, which passes our bars of 15% and three quarters. r²SCAN's was 5%, and LAK's 6%. But the only Ga and In among them, in GaO and InO, were 46 and 68% too small in HSE06, 30 and 44% in r²SCAN, and 10 and 12% in LAK. We found no measured coupling of a vacancy, or in a film.", "series": "Hyperfine couplings: single H atoms in oxygen vacancies in amorphous In–Ga oxide (In:Ga = 1:1)", "cell": {"name": "cell 2, site 133", "atoms_with_no_defect": "In36 Ga36 O108", "side_Å": 13.21, "film's_density_g/cm³": 6.02}, "charge": "0", "hydrogen_is": "H on metal", "metals_about_the_vacant_site_in_the_perfect_film": "InGa2", "atoms_within_4_Å_of_the_defect_or_described_below,_by_their_numbers_in_this_cell,_xyz_in_Å": "the vacant site: 0.44 0.46 -0.19; H 179: 0.00 0.00 0.00; Ga 50: 0.11 -1.61 0.21; In 10: -1.19 1.51 0.49; Ga 61: 0.96 1.50 -2.08; O 136: -0.79 1.68 -1.60; O 93: 2.39 0.33 -1.70; O 120: -0.71 -1.82 1.79; O 85: 1.92 -1.88 -0.11; O 99: -1.04 1.00 2.53; O 100: -0.19 -2.82 -1.18; O 134: -2.98 0.80 -0.34; Ga 55: 3.35 -0.73 -0.16; O 141: 1.55 3.21 -1.57; In 12: 2.38 1.70 2.29; Ga 37: -2.40 1.13 -2.44; O 168: 3.58 0.10 1.56; O 156: 0.91 0.83 -3.82; O 144: -2.59 -0.70 -2.54; In 31: -0.12 -1.11 3.73; In 7: 2.16 0.02 5.83; In 19: -2.93 0.39 3.33; O 178: 1.16 0.63 3.97; O 91: 3.84 2.91 1.09", "about_this_form": ["This form is a separate and much higher structure, and not the next lower charge's form with one electron fewer."], "electrons": "one more than O²⁻, OH⁻, H⁻ and H₂ need", "spin's_spread": {"r²SCAN": 0.026, "LAK": 0.026, "HSE06": 0.022}, "atom_with_the_most_spin_in_its_sphere": {"r²SCAN": "In 12", "LAK": "In 12", "HSE06": "In 12"}, "nuclei,_which_are_any_H_and_the_atoms_with_the_most_spin_or_contact_density": [{"nucleus": "¹H of atom 179", "neighbours_(and_how_many_O_each_metal_has)": "Ga at 1.63 Å (3 O), In at 1.99 Å (4 O); nearest O at 2.45 and 2.65 Å", "spin_in_s,_p_and_d": {"r²SCAN": "0.006 0.000 0.000", "LAK": "0.007 0.000 0.000", "HSE06": "0.005 0.000 0.000"}, "isotropic_coupling_MHz": {"r²SCAN": 24.7, "LAK": 26.6, "HSE06": 19.6}, "principal_values_MHz": {"r²SCAN": [22.3, 22.9, 28.9], "LAK": [24.3, 24.9, 30.7], "HSE06": [17.1, 17.7, 24.1]}}, {"nucleus": "¹¹⁵In of atom 12", "neighbours": "O at 2.13, 2.17, 2.25 and 2.34 Å; nearest metal Ga at 3.32 Å", "from_the_defect_Å": 3.38, "in_the_perfect_film": "O at 2.08, 2.08, 2.15, 2.22 and 2.23 Å; nearest metal Ga at 2.95 Å", "moved_from_there_Å": 0.13, "spin_in_s,_p_and_d": {"r²SCAN": "0.189 0.086 0.000", "LAK": "0.201 0.090 -0.004", "HSE06": "0.218 0.083 0.003"}, "isotropic_coupling_MHz": {"r²SCAN": 5966, "LAK": 6119, "HSE06": 6245}, "principal_values_MHz": {"r²SCAN": [5879, 5884, 6136], "LAK": [6024, 6031, 6301], "HSE06": [6154, 6161, 6421]}}, {"nucleus": "¹⁷O of atom 178", "neighbours_(and_how_many_O_each_metal_has)": "Ga at 2.07 Å (5 O), In at 2.17 Å (6 O), In at 2.20 Å (6 O), In at 2.34 Å (4 O)", "from_the_defect_Å": 4.18, "in_the_perfect_film": "Ga at 2.12 Å (5 O), In at 2.16 Å (6 O), In at 2.22 Å (5 O), In at 2.27 Å (6 O)", "moved_from_there_Å": 0.25, "spin_in_s,_p_and_d": {"r²SCAN": "0.009 0.056 0.000", "LAK": "0.009 0.060 0.000", "HSE06": "0.010 0.055 0.000"}, "isotropic_coupling_MHz": {"r²SCAN": -81, "LAK": -81, "HSE06": -85}, "principal_values_MHz": {"r²SCAN": [-70, -70, -103], "LAK": [-71, -71, -103], "HSE06": [-74, -74, -107]}}, {"nucleus": "¹⁷O of atom 91", "from_the_defect_Å": 4.38, "in_the_perfect_film": "Ga at 1.90 Å (4 O), Ga at 2.06 Å (5 O), In at 2.23 Å (5 O), In at 2.45 Å (6 O)", "moved_from_there_Å": 0.25, "spin_in_s,_p_and_d": {"r²SCAN": "0.005 0.054 0.000", "LAK": "0.005 0.055 0.000", "HSE06": "0.005 0.052 0.000"}, "isotropic_coupling_MHz": {"r²SCAN": -42.1, "LAK": -44.5, "HSE06": -43.6}, "principal_values_MHz": {"r²SCAN": [-31.5, -31.7, -63.2], "LAK": [-34.3, -34.6, -64.7], "HSE06": [-33.0, -33.1, -64.6]}}, {"nucleus": "¹¹⁵In of atom 10", "neighbours": "O at 2.09, 2.11, 2.11 and 2.14 Å; H at 1.99 Å; nearest metal In at 3.14 Å", "from_the_defect_Å": 1.99, "in_the_perfect_film": "O at 2.17, 2.18, 2.21, 2.21, 2.22 and 2.30 Å; nearest metal Ga at 3.07 Å", "moved_from_there_Å": 0.71, "spin_in_s,_p_and_d": {"r²SCAN": "0.003 0.004 0.003", "LAK": "0.002 0.002 0.003", "HSE06": "0.003 0.004 0.002"}, "isotropic_coupling_MHz": {"r²SCAN": 102, "LAK": 63, "HSE06": 92}, "principal_values_MHz": {"r²SCAN": [95, 96, 115], "LAK": [56, 57, 76], "HSE06": [85, 85, 106]}}, {"nucleus": "¹¹⁵In of atom 7", "neighbours": "O at 2.16, 2.20, 2.21, 2.21, 2.24 and 2.34 Å; nearest metal Ga at 3.05 Å", "from_the_defect_Å": 6.21, "in_the_perfect_film": "O at 2.16, 2.16, 2.23, 2.24, 2.24 and 2.33 Å; nearest metal Ga at 3.06 Å", "moved_from_there_Å": 0.07, "spin_in_s,_p_and_d": {"r²SCAN": "0.004 0.002 0.001", "LAK": "0.004 0.002 0.001", "HSE06": "0.004 0.002 0.001"}, "isotropic_coupling_MHz": {"r²SCAN": 127, "LAK": 103, "HSE06": 110}, "principal_values_MHz": {"r²SCAN": [124, 125, 131], "LAK": [100, 100, 107], "HSE06": [108, 108, 115]}}, {"nucleus": "¹¹⁵In of atom 19", "neighbours": "O at 2.11, 2.14, 2.19, 2.24, 2.27 and 2.40 Å; nearest metal Ga at 2.93 Å", "from_the_defect_Å": 4.45, "in_the_perfect_film": "O at 2.06, 2.13, 2.17, 2.19, 2.32 and 2.39 Å; nearest metal Ga at 2.96 Å", "moved_from_there_Å": 0.29, "spin_in_s,_p_and_d": {"r²SCAN": "0.003 0.002 0.000", "LAK": "0.003 0.002 0.000", "HSE06": "0.002 0.001 0.000"}, "isotropic_coupling_MHz": {"r²SCAN": 77.3, "LAK": 68.9, "HSE06": 67.3}, "principal_values_MHz": {"r²SCAN": [75.2, 75.4, 81.4], "LAK": [66.5, 66.7, 73.4], "HSE06": [65.3, 65.4, 71.1]}}], "ESR_pattern's_standard_deviation_mT": {"whole": {"r²SCAN": 612.7, "LAK": 628.2, "HSE06": 641.2}, "without_the_nucleus_that_adds_most": {"r²SCAN": 20.1, "LAK": 15.5, "HSE06": 17.7}}, "run_times": ["r²SCAN single point with spin, and hyperfine couplings, in VASP (180 atoms): 2,114 s on 16 vCPUs (AMD EPYC).", "LAK single point with spin, and hyperfine couplings, in VASP (180 atoms): 2,976 s on 16 vCPUs (AMD EPYC).", "HSE06 single point with spin, and hyperfine couplings, in VASP (180 atoms): 3,699 s on 32 vCPUs (AMD EPYC)."]}